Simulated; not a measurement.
{"formula": "Ni1.5Fe0.5B", "space_group": "I4/mcm", "property": "random alloy", "of": {"alloy": "(Ni1-xFex)2B", "x": 0.25}, "method": {"name": "r²SCAN on a special quasirandom cell of 48 atoms, at 0 K and without the entropy of mixing", "program": "The DFT code, and icet 4.0 for the arrangement", "known_error": "We have no test on such alloys, and in our tests on eight alloys of two metals, the mixing energy missed the measured or fitted one by 17 meV per atom on average, and by 48 in Cu–Au."}, "notes": ["In our tests on metals, r²SCAN made strong magnets' moments 14% too large on average, and gave moments to many that have no magnetic order, which can also shift a mixing energy.", "r²SCAN puts the magnetic metals Cr, Fe and Co too low in energy beside many of their compounds, so one that has been made can seem unstable, most of all where that element is among its competing phases. In our tests, the formation energies of CoSb, Co₂P, Zr₂Co, HfCo₂, FeGe, FeSi and Cr₃Si lay about 0.1 to 0.2 eV per atom above measured ones, but those of Pt's alloys with Cr or Fe (CrPt₃, FePt, FePt₃ and Fe₃Pt) lay about as far below."], "structure": {"cell": {"a": 4.992, "c": 4.203}, "sites": [[{"Ni": 0.75, "Fe": 0.25}, "8h", 0.1676, 0.6676, 0], ["B", "4a", 0, 0, 0.25]], "relaxed_in": "r²SCAN", "starting_structure": "one between the relaxed Ni2B and Fe2B, both begun in the structure of Ni2B, which is a measured one from the Crystallography Open Database"}, "values": {"mixing_energy_meV_per_atom": 33.6, "interaction_parameter_eV_per_shared_site": 0.269, "formation_energy_eV_per_atom": -0.243, "net_spin_moment_μB_per_atom": 0.49, "mean_sizes_of_spin_moments_in_atomic_spheres_μB": {"Fe": 2.49, "Ni": 0.2}, "density_g_per_cm3": 8.04, "volume_Å3_per_atom": 8.73, "volume_above_vegards_law_percent": 0.6}, "ground_state": {"method": "r²SCAN", "program": "dft", "energy_above_hull_meV_per_atom": 34}, "notes_on_the_results": {"notes": ["The mixing energy takes the end members on the cell's own k-points, and would be 33.6 meV per atom with them on their usual meshes. In our tests on small cells of metals, the k-points left errors of up to 4 meV per atom in the mixing energy.", "The cell's spins were started in the ferromagnetic order that was found for Fe2B. No other start was tried, so a lower state may exist, and a real alloy's spins may be disordered. The mixing energy is taken from each end member's own lowest state, which for Ni2B has no moments.", "The structure is the supercell's average, in Ni2B's symmetry, and the atoms lie up to 0.16 Å from its sites. A learned potential took the relaxation's first steps, and DFT finished it.", "The formation energy is relative to ferromagnetic bcc Fe, ferromagnetic fcc Ni and α-rhombohedral B.", "Another structure of this formula, one from OQMD in space group Fmm2, lies 16 meV per atom above the crystal."]}, "run_times": {"this_property": ["r²SCAN single point, 26 runs: from 5 s (6 atoms, 9×9×9 k-mesh, light settings) to 16 s (6 atoms, 12×12×12 k-mesh, spin-polarised) on 4 vCPUs (AMD EPYC), summing to 4.5 min.", "r²SCAN single point, 3 runs (spin-polarised): from 10 s (12 atoms, 768 k-points) to 5.7 min (48 atoms, 6×6×6 k-mesh) on 16 vCPUs (AMD EPYC), summing to 6.1 min.", "r²SCAN relaxation (6 atoms, 9×9×9 k-mesh, 9 steps): 11 s on 4 vCPUs (AMD EPYC).", "r²SCAN relaxation, 5 runs (spin-polarised): from 10 s (6 atoms, 9×9×9 k-mesh, 6 steps) to 7.4 min (48 atoms, 5×5×5 k-mesh, 6 steps) on 16 vCPUs (AMD EPYC), summing to 8.2 min.", "r²SCAN single point with band energies (6 atoms, 864 k-points, bands at 349 k-points): 18 s on 4 vCPUs (AMD EPYC).", "r²SCAN single point with band energies (6 atoms, 12×12×12 k-mesh, bands at 349 k-points, spin-polarised): 11 s on 16 vCPUs (AMD EPYC).", "The learned potential PET-OMat, first guess at the structure, which DFT may not use (6 atoms): 10 s on 4 vCPUs (AMD EPYC).", "The learned potential PET-OMat, relaxations of the shaken end members, with the choice of their supercell (48 atoms): 21 s on 4 vCPUs (AMD EPYC).", "icet and the learned potential PET-OMat, search for a special quasirandom structure, and its relaxation to start DFT from (48 atoms): 26 s on 4 vCPUs (AMD EPYC).", "Together these used 4.3 vCPU-hours.", "Its runs, timed or not, include those on its pure end members."]}}